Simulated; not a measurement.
{"formula": "K2ThBr2Cl4", "space_group": "I4/mmm", "property": "refractive index and optical absorption", "method": {"name": "r²SCAN+rVV10 by independent particles, moved to HSE06's gap, without excitons, local fields, phonons or spin–orbit coupling", "program": "dft", "known_error": "In our tests on 54 crystals with direct gaps over 1.2 eV, it missed the refractive index measured below the gap by 3% on average, while Abbe numbers were about a quarter too high, and absorption near the edge was often only half the measured."}, "notes": ["The onsets rest on HSE06's gap, which is too narrow in such halides, and leave out excitons, which lower a real edge and so take back part of that error. In our tests on five, that gap lay from 1.5 eV under the measured edge of absorption to 0.3 above it.", "The remaining notes are on the crystal's structure and ground state.", "The gap of a halide in r²SCAN+rVV10 is typically 25 to 35% too narrow, by our tests.", "With spin–orbit coupling a gap in r²SCAN+rVV10 is usually too narrow, so it needn't be nearer the real one than the gap without."], "caution": "Some of these results are doubtful; see the notes after them.", "values": {"refractive_index_at_long_wavelengths": 1.72, "electronic_permittivity": 2.97, "refractive_index_at_589_nm": 1.75, "refractive_index_at_589_nm_by_polarisation": {"across c": 1.74, "along c": 1.77}, "birefringence_at_long_wavelengths": 0.021, "birefringence_at_589_nm": 0.025, "abbe_number": 36, "onset_of_direct_absorption_at_1_per_μm_eV": 6.09, "onset_above_band_gap_eV": 0.33, "onset_of_direct_absorption_at_10_per_μm_eV": 6.15, "direct_absorption_at_589_nm_per_μm": 0, "efficiency_of_an_ideal_solar_cell_0.5_μm_thick_by_direct_absorption_percent": 0.0}, "structure": {"cell": {"a": 7.312, "c": 10.942}, "sites": [["K", "4d", 0, 0.5, 0.25], ["Th", "2a", 0, 0, 0], ["Br", "4e", 0, 0, 0.26], ["Cl", "8h", 0.2568, 0.2568, 0]], "relaxed_in": "r²SCAN+rVV10", "starting_structure": "a calculated one from the Alexandria database"}, "ground_state": {"method": "r²SCAN+rVV10", "program": "dft", "energy_above_hull_meV_per_atom": 82, "magnetic_order": "none"}, "notes_on_the_results": {"notes": ["Every transition is moved up by 0.91 eV, which makes the least direct gap 5.76 eV, as in HSE06. That is also its band gap.", "The transition across r²SCAN+rVV10's least direct gap, at Γ, is weak: its Kane energy 2|p|²/m is 0.01 eV, as a mean over polarisations (0.02 across c and 0.00 along c). That is summed over the 2 transitions within about 0.03 eV of the lowest. The first transition at that point whose mean Kane energy is 1 eV or more lies 0.39 eV higher.", "Direct absorption that is under 1 per μm, but can still matter in a thick piece, begins at the least direct gap of 5.76 eV.", "The polarisations' onsets lie close together: their spread, from where one reaches 1 per μm to where all do, is 0.03 eV.", "Up to 13 eV, the mean ε₂, smoothed by 0.1 eV, has peaks of 3.9 at 7.0 eV and 4.9 at 9.7 eV.", "Spin–orbit coupling, which is left out, narrows the least direct gap by 0.12 eV, and may move the onsets by as much."]}, "run_times": {"this_property": ["HSE06 single point with band energies (9 atoms, 16 k-points, bands at 2 k-points): 11 s on 16 vCPUs (Intel Xeon).", "r²SCAN+rVV10 single point with independent-particle optics (9 atoms, 75 k-points, 99 bands, k·p interpolation between the k-points): 47 s on 4 vCPUs (Intel Xeon).", "r²SCAN+rVV10 single point with independent-particle optics (9 atoms, 75 k-points, 1 k-point for the optics, 40 empty bands): 28 s on 4 vCPUs (Intel Xeon).", "Together these used 7.9 vCPU-minutes."]}}